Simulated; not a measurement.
{"formula": "CuZn3InS5", "space_group": "P1", "property": "elastic stiffness", "method": {"name": "r²SCAN, from the stresses under strains of about 1% with the atoms relaxed, at 0 K", "program": "dft", "known_error": "In our tests of r²SCAN on semiconductors and insulators without moments, the bulk modulus was typically 6% from the measured one (167 crystals), and the shear modulus 4%, mostly too high (57)."}, "notes": ["The constants are the independent ones, in Voigt's notation, with x along a and y in the plane of a and b.", "The first three moduli are a polycrystal's, as Hill's means of Reuss's and Voigt's bounds, and they give the sound speeds and the Debye temperature. The hydrostatic bulk modulus is a single crystal's, in the limit of zero pressure. The minimum conductivity is Cahill's estimate of what vibrations alone would carry in the same solid fully disordered, at high temperature, and isn't the crystal's.", "An elastically stable crystal can still have unstable vibrations.", "The remaining notes are on the crystal's structure and ground state.", "r²SCAN puts Cu's and Ag's filled d levels too high, so such a compound's gap is typically 0.6 to 1.1 eV too narrow, and can close."], "structure": {"cell": {"a": 6.321, "b": 6.658, "c": 10.172, "alpha": 109.11, "beta": 90.02, "gamma": 89.97}, "sites": [["Cu", "1a", 0, 0, 0], ["Cu", "1a", 0.4993, 0.8712, 0.3973], ["Zn", "1a", 0.0033, 0.2028, 0.4015], ["Zn", "1a", 0.4972, 0.265, 0.2067], ["Zn", "1a", 0.496, 0.4629, 0.5892], ["Zn", "1a", 0.4987, 0.6697, 0.0017], ["Zn", "1a", 0.9903, 0.4022, 0.7944], ["Zn", "1a", 0.9972, 0.7995, 0.598], ["In", "1a", 0.499, 0.0616, 0.7994], ["In", "1a", 0.9978, 0.5984, 0.1997], ["S", "1a", 0.3627, 0.9988, 0.0099], ["S", "1a", 0.3657, 0.4143, 0.7971], ["S", "1a", 0.3674, 0.7907, 0.5868], ["S", "1a", 0.3694, 0.1957, 0.3999], ["S", "1a", 0.3907, 0.6001, 0.2006], ["S", "1a", 0.8624, 0.88, 0.4077], ["S", "1a", 0.8675, 0.2478, 0.1984], ["S", "1a", 0.8677, 0.6714, 0.9895], ["S", "1a", 0.8672, 0.4698, 0.5974], ["S", "1a", 0.8913, 0.0678, 0.8014]], "relaxed_in": "r²SCAN", "starting_structure": "a calculated one from the Materials Project"}, "values": {"bulk_modulus_GPa": 75.8, "shear_modulus_GPa": 31.7, "young_modulus_GPa": 83.5, "poisson_ratio": 0.32, "elastically_stable": true, "elastic_constants_GPa": {"C11": 145, "C12": 45.4, "C13": 45.3, "C22": 120, "C23": 58.1, "C33": 120, "C44": 30.7, "C55": 26.4, "C66": 26.6, "C14": 0.0, "C15": 0.0, "C16": 0.0, "C24": -0.2, "C25": 0.0, "C26": 0.2, "C34": -0.1, "C35": 0.1, "C36": -0.1, "C45": 0.1, "C46": 0.0, "C56": 0.0}, "density_g_per_cm3": 4.39, "hydrostatic_bulk_modulus_GPa": 75.8, "bulk_modulus_bounds_GPa": [75.8, 75.8], "shear_modulus_bounds_GPa": [31.0, 32.5], "universal_anisotropy_index": 0.24, "bulk_over_shear_modulus": 2.39, "young_moduli_along_x_y_z_GPa": [122, 87.3, 87.6], "linear_compressibilities_along_x_y_z_per_TPa": [4.03, 4.6, 4.59], "longitudinal_sound_speed_km_per_s": 5.18, "transverse_sound_speed_km_per_s": 2.69, "mean_sound_speed_km_per_s": 3.01, "debye_temperature_K": 329, "minimum_lattice_thermal_conductivity_W_per_m_K": 0.79}, "ground_state": {"method": "r²SCAN", "program": "dft", "energy_above_hull_meV_per_atom": 11, "magnetic_order": "none"}, "run_times": {"this_property": ["r²SCAN relaxation in a fixed cell for the elastic constants, 5 runs (20 atoms, 60 k-points, 4 steps): 2.2 to 5.1 min each on 4 vCPUs (Intel Xeon), summing to 17 min.", "r²SCAN relaxation in a fixed cell for the elastic constants, 3 runs (20 atoms, 60 k-points): from 28 s (2 steps) to 57 s (4 steps) on 16 vCPUs, summing to 2.2 min.", "r²SCAN relaxation in a fixed cell for the elastic constants, 5 runs (20 atoms, 60 k-points, 4 steps): 5 s each on one H100 GPU, summing to 24 s.", "Together these used 1.7 vCPU-hours and 24 s of an H100."]}}